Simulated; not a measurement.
{"formula": "YCu2Sb2O4S2", "space_group": "I4/mmm", "property": "relaxed structure and formation energy", "method": {"name": "r²SCAN+rVV10", "program": "dft", "known_error": "On layered crystals in our tests, it missed measured formation enthalpies by 0.08 eV per atom and volumes by 1.9% on average. Its competing phases and elements may have used any of our builds. Put on one zero, their energies agreed within 0.13 meV per atom in nine of ten, but about one magnetic run in fifty ended in another state."}, "notes": ["A learned potential took the relaxation's first steps, and DFT finished it. No distortion of lower symmetry was looked for, except any that an order of spins or orbitals brings, so the crystal may be unstable against one.", "The values with spin–orbit coupling rest on a further run, with no atom moved. All the others leave it out.", "The hull is built from a list of measured and predicted phases of these elements, in the same method. Most of those were relaxed by a learned potential and then loosely by DFT, which in a few left the potential's cell as it was.", "In our tests the cohesive energies of 22 transition metals missed by 0.4 eV per atom on average, and a compound carries its elements' errors in proportion.", "The states at the Fermi level are averaged over about 0.1 eV.", "Our list of phases has no other structure of this formula, so none was compared."], "structure": {"cell": {"a": 3.743, "c": 23.435}, "sites": [["Y", "2a", 0, 0, 0], ["Cu", "4d", 0, 0.5, 0.25], ["Sb", "4e", 0, 0, 0.3952], ["O", "8g", 0, 0.5, 0.0599], ["S", "4e", 0, 0, 0.1909]], "relaxed_in": "r²SCAN+rVV10", "before_relaxation": {"source": "a calculated one from the Alexandria database", "space_group": "I4/mmm", "cell": {"a": 3.789, "c": 23.79}, "sites": [["Y", "2a", 0, 0, 0], ["Cu", "4d", 0, 0.5, 0.25], ["Sb", "4e", 0, 0, 0.3955], ["O", "8g", 0, 0.5, 0.0596], ["S", "4e", 0, 0, 0.1914]]}}, "values": {"formation_energy_eV_per_atom": -1.588, "energy_above_hull_meV_per_atom": 31, "cohesive_energy_eV_per_atom": 4.84, "band_gap_eV": 0.0, "states_at_fermi_level_per_eV_per_atom": 0.23, "unenhanced_sommerfeld_coefficient_mJ_per_K2_per_mol_of_atoms": 0.55, "density_g_per_cm3": 5.94, "volume_Å3_per_atom": 14.93, "magnetic_order": "none", "formation_energy_with_spin_orbit_eV_per_atom": -1.58, "band_gap_with_spin_orbit_eV": 0.0, "states_at_fermi_level_with_spin_orbit_per_eV_per_atom": 0.24, "dimensions_of_bonding": 2, "is_polar": false, "nearest_neighbours_Å": {"Sb–O": 2.15, "Cu–S": 2.33, "Y–O": 2.34}, "neighbours": {"Y": "8 O at 2.34 Å [YO₈ cube]", "Cu": "4 S at 2.33 Å and 4 Cu at 2.65 Å [CuS₄ tetrahedron]", "Sb": "4 O at 2.15 Å and 4 S at 3.33 Å", "O": "2 Sb at 2.15 Å and 2 Y at 2.34 Å", "S": "4 Cu at 2.33 Å and 4 Sb at 3.33 Å"}, "shortest_distances_of_other_pairs_Å": {"Y–Sb": 3.61, "Y–Y": 3.74, "Sb–Sb": 3.74, "Cu–Sb": 3.88}, "lowest_mixture_of_other_formulas": [{"formula": "Y3Sb5O12", "space_group": "I-43m", "share_of_atoms": 0.505, "formation_energy_eV_per_atom": -2.466, "structure_is_from": "the Materials Project"}, {"formula": "Cu9Sb4S12", "space_group": "R3", "share_of_atoms": 0.253, "formation_energy_eV_per_atom": -0.347, "structure_is_by_analogy": true}, {"formula": "Cu3S2", "space_group": "P-42_1m", "share_of_atoms": 0.151, "formation_energy_eV_per_atom": -0.267, "structure_is_by_analogy": true}, {"formula": "YSbO4", "space_group": "P-1", "share_of_atoms": 0.091, "formation_energy_eV_per_atom": -2.699, "structure_is_from": "the Materials Project"}], "energy_above_that_mixture_meV_per_atom": 31}, "notes_on_the_results": {"notes": ["Through its 8 O, Y shares edges with 4 Y and 8 Sb. Through its 4 S, Cu shares edges with 4 Cu and 4 Sb, and corners with 4 Cu (Cu–S–Cu 107°) and 8 Sb. Through its 4 O and 4 S, Sb shares faces with 4 Sb, edges with 4 Y and 4 Cu, and corners with 8 Cu and 4 Sb.", "The strongest bonds, judged by their lengths, form layers, and the shortest contact between those is Sb–S at 3.33 Å. The longer bonds between the layers would make it count as three-dimensional if all were about 0.1 Å shorter, so calling it layered says little about how firmly the layers hold.", "The formation energy is relative to hcp Y (ferromagnetic in r²SCAN+rVV10, unlike the real metal; the moments lower that metal by about 40 meV per Y atom), fcc Cu, rhombohedral Sb, O₂ molecules and orthorhombic S₈.", "No lower state came from starting with parallel or opposed spins.", "Its Fermi level lies about 0.3 eV below a gap of about 0.3 eV, with 1 hole between them for every 11 atoms."]}, "run_times": {"relaxation_and_ground_state": ["The learned potential PET-MAD, first guess at the structure, which DFT may not use (11 atoms): 11 s on 4 vCPUs (AMD EPYC).", "r²SCAN+rVV10 single point, 7 runs (11 atoms): from 11 s (256 k-points, light settings) to 39 s (256 k-points, spin-polarised, light settings) on 4 vCPUs (Intel Xeon), summing to 2.5 min.", "r²SCAN+rVV10 single point, 3 runs (22 atoms, spin-polarised, light settings): from 13 s (196 k-points) to 23 s (128 k-points) on 16 vCPUs, summing to 53 s.", "r²SCAN+rVV10 relaxation, 2 runs (11 atoms): 8 s (256 k-points, 6 steps) and 9 s (675 k-points, 3 steps) on 16 vCPUs (AMD EPYC).", "r²SCAN+rVV10 single point with band energies (11 atoms, 256 k-points, bands at 152 k-points): 18 s on 16 vCPUs (Intel Xeon).", "r²SCAN+rVV10 single point with density of states (11 atoms, 144 k-points, 1,152-point k-mesh for the density of states): 8 s on 16 vCPUs (AMD EPYC).", "r²SCAN+rVV10+SOC single point with density of states (11 atoms, 144 k-points, 1,152-point k-mesh for the density of states): 39 s on 16 vCPUs (Intel Xeon).", "Together these used 47 vCPU-minutes."]}}